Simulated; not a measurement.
{"formula": "Ag2PdSn", "space_group": "F-43m", "property": "Bader charges", "method": {"name": "r²SCAN, with Bader's analysis of the density", "program": "our DFT code", "known_error": "In our tests on over 100 crystals, our DFT code's and VASP's mean charges of an element differed by 0.01 e in the median, and by about 0.3 e at most, in perchlorates, where our DFT code's match a calculation with all the electrons."}, "notes": ["Sites are numbered by element in the order of the structure's list, and are given only where an element's atoms differ by 0.05 e or more.", "A Bader charge is not an oxidation state: in a salt it's usually smaller, and in an alloy it also counts how the atoms share the space.", "Our own script averages the atoms' charges, and gives any maximum of the density on a bond between two like atoms of a non-metal or metalloid to those atoms.", "Electrons between the atoms, as in an electride, count as an atom's unless the density has a maximum there.", "The values leave out spin–orbit coupling."], "values": {"mean_charges_e": {"Ag": -0.02, "Pd": -0.43, "Sn": 0.46}, "charges_of_unlike_sites_e": {"Ag1": -0.07, "Ag2": 0.04}, "mean_basin_volumes_Å3": {"Ag": 16.9, "Pd": 18.2, "Sn": 18.7}}, "structure": {"cell": {"a": 6.565}, "sites": [["Ag", "4a", 0, 0, 0], ["Ag", "4c", 0.25, 0.25, 0.25], ["Pd", "4b", 0.5, 0.5, 0.5], ["Sn", "4d", 0.75, 0.75, 0.75]], "relaxed_in": "r²SCAN", "starting_structure": "a calculated one from the Open Quantum Materials Database"}, "ground_state": {"method": "r²SCAN", "program": "our DFT code", "energy_above_hull_meV_per_atom": 99, "magnetic_order": "none"}, "run_times": {"this_property": ["Our DFT code, r²SCAN single point with Bader charges (4 atoms, 14×14×14 k-mesh): 10 s on 4 vCPUs (Intel Xeon)."]}}